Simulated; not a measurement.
{"material": "amorphous Ti₀.₆Ca₀.₄O₁.₁₆N₀.₂₉ on GaN", "family": "amorphous insulators on GaN and silicon carbide", "design": {"channel": "GaN", "host": "Ti", "guest": "Ca", "share": 0.4, "nitrogen": 0.2}, "what": "one periodic stack of amorphous Ti₀.₆Ca₀.₄O₁.₁₆N₀.₂₉ and GaN(0001), with two interfaces", "formula": "Ca19Ga120Ti28H18N136O60", "method": "Quenched from the melt with the learned potential PET-MAD, and partly relaxed in r²SCAN with the channel's inner planes held. The barriers use this stack's line-up, HSE06 edges for the channel, and dielectric-dependent PBE0 edges for the vibrating glass. The channel is two mirrored halves, whose backs are capped with hydrogen and face each other across a gap.", "check_against_measurements": {"summary": "Barriers for holes were compared with 18 photoemission values from three groups, mostly of simple oxides on GaN. A change of insulator within one group's values was 0.63 eV off, against 1.03 eV for predicting no change, but among the metal oxides alone it was hardly better than predicting no change. Barriers for electrons failed the same check (1.6 eV off, no better than no change), and oxynitrides, the interface's own dipole and the other properties are unchecked.", "properties": {"barrier for holes": {"bar": "missed, with an error in a change of 0.63 eV, where 0.5 was allowed and predicting no change gives 1.03", "least_change_taken_as_resolved": "0.65 eV"}}, "failed": {"barrier for electrons": "an error in a change of 1.63 eV, against a bar of 0.50 and 1.60 for predicting no change"}}, "known_limit": "Against 12 measured cases on GaN and SiC, ten of this method's conduction edges were within about 0.8 eV, as often high as low. MgO's was about 3 eV too low, and that of an oxide of Al and Ti 1.5 eV too high. So a change in the barrier for electrons between insulators was no better than predicting none.", "caveats": ["By our own rule, a cell is partly crystallised if its cations' strongest Bragg peak is over half a perfect crystal's. Glassy ones have 0.15 to 0.4 of it, and some lie between.", "The hybrid's gaps of these glasses can miss those of real films by about 2 eV either way. Silica's is 9.9 eV against a measured 8.9 (Afanas'ev and Stesmans, 2000), and MgO's barriers on GaN are 2.3 eV for holes and 0.1 for electrons, against a measured 1.2 and 2.8 (Supardan and colleagues, 2019)."], "against_photoemission": "This very pair wasn't compared. In the check's TiO₂ on GaN, the insulator's conduction edge over the channel's valence edge is 0.53 eV above one group's measured value, and the barrier for holes is 0.34 eV above one group's measured value. Nitrogen moves the valence edge, and this design may miss by another amount.", "quench_ps": 14.1, "partly_crystallised": false, "strongest_bragg_peak_of_the_cations": 0.365, "barriers_ev": {"electrons": 0.807, "holes": 0.137}, "r2scan_gap_at_one_k_point_ev": 1.895, "largest_force_left_ev_angstrom": 0.326, "structure_from_learned_potential": {"lattice_angstrom": [[9.567, 5.524, 0.0], [-9.567, 5.524, 0.0], [0.0, 0.0, 46.849]], "sites_fractional": [["Ga", 0.0038, 0.5106, 0.5981], ["Ga", 0.1686, 0.8367, 0.5983], ["Ga", 0.9949, 0.9983, 0.6001], ["Ga", 0.1688, 0.3354, 0.6031], ["Ga", 0.3307, 0.6682, 0.598], ["Ga", 0.3336, 0.1719, 0.602], ["Ga", 0.5002, 0.5016, 0.5975], ["Ga", 0.663, 0.8373, 0.5996], ["Ga", 0.5013, 0.004, 0.599], ["Ga", 0.6677, 0.3366, 0.6002], ["Ga", 0.837, 0.6727, 0.5896], ["Ga", 0.8315, 0.1674, 0.5972], ["N", 0.1686, 0.6723, 0.5837], ["N", 0.3346, 0.006, 0.5863], ["N", 0.1636, 0.1677, 0.587], ["N", 0.3316, 0.501, 0.5858], ["N", 0.4979, 0.8353, 0.5847], ["N", 0.5003, 0.3345, 0.5852], ["N", 0.6677, 0.672, 0.5854], ["N", 0.83, 0.9992, 0.585], ["N", 0.6661, 0.1703, 0.585], ["N", 0.8337, 0.5029, 0.5844], ["N", 0.0041, 0.8384, 0.5836], ["N", 0.0031, 0.3388, 0.5863], ["Ga", 0.1671, 0.6676, 0.5428], ["Ga", 0.3342, 0.0018, 0.5441], ["Ga", 0.167, 0.1678, 0.5448], ["Ga", 0.3315, 0.4991, 0.5438], ["Ga", 0.4995, 0.8338, 0.5434], ["Ga", 0.4995, 0.3322, 0.5438], ["Ga", 0.6645, 0.6674, 0.5424], ["Ga", 0.8331, 0.9997, 0.5435], ["Ga", 0.6663, 0.1668, 0.5435], ["Ga", 0.8331, 0.4976, 0.5423], ["Ga", 0.0031, 0.8366, 0.542], ["Ga", 0.0017, 0.3341, 0.5441], ["N", 0.0, 0.5, 0.5298], ["N", 0.1667, 0.8333, 0.5298], ["N", 0.0, 0.0, 0.5298], ["N", 0.1667, 0.3333, 0.5298], ["N", 0.3333, 0.6667, 0.5298], ["N", 0.3333, 0.1667, 0.5298], ["N", 0.5, 0.5, 0.5298], ["N", 0.6667, 0.8333, 0.5298], ["N", 0.5, 0.0, 0.5298], ["N", 0.6667, 0.3333, 0.5298], ["N", 0.8333, 0.6667, 0.5298], ["N", 0.8333, 0.1667, 0.5298], ["Ga", 0.0, 0.5, 0.488], ["Ga", 0.1667, 0.8333, 0.488], ["Ga", 0.0, 0.0, 0.488], ["Ga", 0.1667, 0.3333, 0.488], ["Ga", 0.3333, 0.6667, 0.488], ["Ga", 0.3333, 0.1667, 0.488], ["Ga", 0.5, 0.5, 0.488], ["Ga", 0.6667, 0.8333, 0.488], ["Ga", 0.5, 0.0, 0.488], ["Ga", 0.6667, 0.3333, 0.488], ["Ga", 0.8333, 0.6667, 0.488], ["Ga", 0.8333, 0.1667, 0.488], ["N", 0.1667, 0.6667, 0.4744], ["N", 0.3333, 1.0, 0.4744], ["N", 0.1667, 0.1667, 0.4744], ["N", 0.3333, 0.5, 0.4744], ["N", 0.5, 0.8333, 0.4744], ["N", 0.5, 0.3333, 0.4744], ["N", 0.6667, 0.6667, 0.4744], ["N", 0.8333, 1.0, 0.4744], ["N", 0.6667, 0.1667, 0.4744], ["N", 0.8333, 0.5, 0.4744], ["N", 0.0, 0.8333, 0.4744], ["N", 1.0, 0.3333, 0.4744], ["Ga", 0.1667, 0.6667, 0.4326], ["Ga", 0.3333, 1.0, 0.4326], ["Ga", 0.1667, 0.1667, 0.4326], ["Ga", 0.3333, 0.5, 0.4326], ["Ga", 0.5, 0.8333, 0.4326], ["Ga", 0.5, 0.3333, 0.4326], ["Ga", 0.6667, 0.6667, 0.4326], ["Ga", 0.8333, 1.0, 0.4326], ["Ga", 0.6667, 0.1667, 0.4326], ["Ga", 0.8333, 0.5, 0.4326], ["Ga", 0.0, 0.8333, 0.4326], ["Ga", 1.0, 0.3333, 0.4326], ["N", 0.0, 0.5, 0.4189], ["N", 0.1667, 0.8333, 0.4189], ["N", 0.0, 0.0, 0.4189], ["N", 0.1667, 0.3333, 0.4189], ["N", 0.3333, 0.6667, 0.4189], ["N", 0.3333, 0.1667, 0.4189], ["N", 0.5, 0.5, 0.4189], ["N", 0.6667, 0.8333, 0.4189], ["N", 0.5, 0.0, 0.4189], ["N", 0.6667, 0.3333, 0.4189], ["N", 0.8333, 0.6667, 0.4189], ["N", 0.8333, 0.1667, 0.4189], ["Ga", 0.0, 0.5, 0.3771], ["Ga", 0.1667, 0.8333, 0.3771], ["Ga", 0.0, 0.0, 0.3771], ["Ga", 0.1667, 0.3333, 0.3771], ["Ga", 0.3333, 0.6667, 0.3771], ["Ga", 0.3333, 0.1667, 0.3771], ["Ga", 0.5, 0.5, 0.3771], ["Ga", 0.6667, 0.8333, 0.3771], ["Ga", 0.5, 0.0, 0.3771], ["Ga", 0.6667, 0.3333, 0.3771], ["Ga", 0.8333, 0.6667, 0.3771], ["Ga", 0.8333, 0.1667, 0.3771], ["N", 0.1667, 0.6667, 0.3635], ["N", 0.3333, 1.0, 0.3635], ["N", 0.1667, 0.1667, 0.3635], ["N", 0.3333, 0.5, 0.3635], ["N", 0.5, 0.8333, 0.3635], ["N", 0.5, 0.3333, 0.3635], ["N", 0.6667, 0.6667, 0.3635], ["N", 0.8333, 1.0, 0.3635], ["N", 0.6667, 0.1667, 0.3635], ["N", 0.8333, 0.5, 0.3635], ["N", 0.0, 0.8333, 0.3635], ["N", 1.0, 0.3333, 0.3635], ["H", 0.3333, 1.0, 0.3417], ["H", 0.1667, 0.1667, 0.3417], ["H", 0.3333, 0.5, 0.3417], ["H", 0.5, 0.8333, 0.3417], ["H", 0.6667, 0.6667, 0.3417], ["H", 0.6667, 0.1667, 0.3417], ["H", 0.8333, 0.5, 0.3417], ["H", 0.0, 0.8333, 0.3417], ["H", 1.0, 0.3333, 0.3417], ["Ga", 0.9965, 0.4933, 0.9987], ["Ga", 0.1637, 0.8293, 0.0017], ["Ga", 0.998, 0.9929, 0.9988], ["Ga", 0.1677, 0.3318, 0.9984], ["Ga", 0.3335, 0.6685, 0.9972], ["Ga", 0.3313, 0.1644, 0.0016], ["Ga", 0.4976, 0.4947, 0.9979], ["Ga", 0.6648, 0.8296, 0.0018], ["Ga", 0.4962, 0.9927, 0.9983], ["Ga", 0.664, 0.3254, 0.003], ["Ga", 0.8294, 0.6567, 0.0024], ["Ga", 0.8327, 0.1644, 0.0014], ["N", 0.1658, 0.6627, 0.0133], ["N", 0.3323, 0.9972, 0.0134], ["N", 0.1619, 0.1628, 0.0133], ["N", 0.3338, 0.5008, 0.0118], ["N", 0.4975, 0.8298, 0.0138], ["N", 0.4971, 0.3309, 0.014], ["N", 0.6623, 0.6596, 0.0135], ["N", 0.8348, 0.9967, 0.0134], ["N", 0.6619, 0.1562, 0.0148], ["N", 0.8315, 0.4916, 0.0152], ["N", 0.9964, 0.8286, 0.0142], ["N", 0.0021, 0.3308, 0.0133], ["Ga", 0.167, 0.6656, 0.055], ["Ga", 0.334, 0.9996, 0.0554], ["Ga", 0.1654, 0.1664, 0.0551], ["Ga", 0.3336, 0.5008, 0.0542], ["Ga", 0.4988, 0.8329, 0.0552], ["Ga", 0.4996, 0.3338, 0.0556], ["Ga", 0.6653, 0.665, 0.0554], ["Ga", 0.8342, 0.9998, 0.0553], ["Ga", 0.6658, 0.1644, 0.0558], ["Ga", 0.834, 0.4989, 0.0561], ["Ga", 0.9999, 0.8335, 0.0557], ["Ga", 0.001, 0.3338, 0.055], ["N", 0.0, 0.5, 0.0691], ["N", 0.1667, 0.8333, 0.0691], ["N", 0.0, 0.0, 0.0691], ["N", 0.1667, 0.3333, 0.0691], ["N", 0.3333, 0.6667, 0.0691], ["N", 0.3333, 0.1667, 0.0691], ["N", 0.5, 0.5, 0.0691], ["N", 0.6667, 0.8333, 0.0691], ["N", 0.5, 0.0, 0.0691], ["N", 0.6667, 0.3333, 0.0691], ["N", 0.8333, 0.6667, 0.0691], ["N", 0.8333, 0.1667, 0.0691], ["Ga", 0.0, 0.5, 0.1109], ["Ga", 0.1667, 0.8333, 0.1109], ["Ga", 0.0, 0.0, 0.1109], ["Ga", 0.1667, 0.3333, 0.1109], ["Ga", 0.3333, 0.6667, 0.1109], ["Ga", 0.3333, 0.1667, 0.1109], ["Ga", 0.5, 0.5, 0.1109], ["Ga", 0.6667, 0.8333, 0.1109], ["Ga", 0.5, 0.0, 0.1109], ["Ga", 0.6667, 0.3333, 0.1109], ["Ga", 0.8333, 0.6667, 0.1109], ["Ga", 0.8333, 0.1667, 0.1109], ["N", 0.1667, 0.6667, 0.1245], ["N", 0.3333, 1.0, 0.1245], ["N", 0.1667, 0.1667, 0.1245], ["N", 0.3333, 0.5, 0.1245], ["N", 0.5, 0.8333, 0.1245], ["N", 0.5, 0.3333, 0.1245], ["N", 0.6667, 0.6667, 0.1245], ["N", 0.8333, 1.0, 0.1245], ["N", 0.6667, 0.1667, 0.1245], ["N", 0.8333, 0.5, 0.1245], ["N", 0.0, 0.8333, 0.1245], ["N", 1.0, 0.3333, 0.1245], ["Ga", 0.1667, 0.6667, 0.1663], ["Ga", 0.3333, 1.0, 0.1663], ["Ga", 0.1667, 0.1667, 0.1663], ["Ga", 0.3333, 0.5, 0.1663], ["Ga", 0.5, 0.8333, 0.1663], ["Ga", 0.5, 0.3333, 0.1663], ["Ga", 0.6667, 0.6667, 0.1663], ["Ga", 0.8333, 1.0, 0.1663], ["Ga", 0.6667, 0.1667, 0.1663], ["Ga", 0.8333, 0.5, 0.1663], ["Ga", 0.0, 0.8333, 0.1663], ["Ga", 1.0, 0.3333, 0.1663], ["N", 0.0, 0.5, 0.18], ["N", 0.1667, 0.8333, 0.18], ["N", 0.0, 0.0, 0.18], ["N", 0.1667, 0.3333, 0.18], ["N", 0.3333, 0.6667, 0.18], ["N", 0.3333, 0.1667, 0.18], ["N", 0.5, 0.5, 0.18], ["N", 0.6667, 0.8333, 0.18], ["N", 0.5, 0.0, 0.18], ["N", 0.6667, 0.3333, 0.18], ["N", 0.8333, 0.6667, 0.18], ["N", 0.8333, 0.1667, 0.18], ["Ga", 0.0, 0.5, 0.2217], ["Ga", 0.1667, 0.8333, 0.2217], ["Ga", 0.0, 0.0, 0.2217], ["Ga", 0.1667, 0.3333, 0.2217], ["Ga", 0.3333, 0.6667, 0.2217], ["Ga", 0.3333, 0.1667, 0.2217], ["Ga", 0.5, 0.5, 0.2217], ["Ga", 0.6667, 0.8333, 0.2217], ["Ga", 0.5, 0.0, 0.2217], ["Ga", 0.6667, 0.3333, 0.2217], ["Ga", 0.8333, 0.6667, 0.2217], ["Ga", 0.8333, 0.1667, 0.2217], ["N", 0.1667, 0.6667, 0.2354], ["N", 0.3333, 1.0, 0.2354], ["N", 0.1667, 0.1667, 0.2354], ["N", 0.3333, 0.5, 0.2354], ["N", 0.5, 0.8333, 0.2354], ["N", 0.5, 0.3333, 0.2354], ["N", 0.6667, 0.6667, 0.2354], ["N", 0.8333, 1.0, 0.2354], ["N", 0.6667, 0.1667, 0.2354], ["N", 0.8333, 0.5, 0.2354], ["N", 0.0, 0.8333, 0.2354], ["N", 1.0, 0.3333, 0.2354], ["H", 0.3333, 1.0, 0.2572], ["H", 0.1667, 0.1667, 0.2572], ["H", 0.3333, 0.5, 0.2572], ["H", 0.5, 0.8333, 0.2572], ["H", 0.6667, 0.6667, 0.2572], ["H", 0.6667, 0.1667, 0.2572], ["H", 0.8333, 0.5, 0.2572], ["H", 0.0, 0.8333, 0.2572], ["H", 1.0, 0.3333, 0.2572], ["Ca", 0.7909, 0.7668, 0.9338], ["Ca", 0.9246, 0.9184, 0.7882], ["O", 0.5293, 0.3815, 0.6804], ["O", 0.4814, 0.2172, 0.7254], ["O", 0.8716, 0.915, 0.8988], ["N", 0.172, 0.3533, 0.6456], ["N", 0.804, 0.9157, 0.8301], ["O", 0.9263, 0.2067, 0.8063], ["O", 0.1631, 0.1544, 0.9152], ["N", 0.9171, 0.6488, 0.8104], ["Ti", 0.1761, 0.0321, 0.9384], ["Ti", 0.3349, 0.3372, 0.936], ["O", 0.9059, 0.523, 0.8626], ["O", 0.1517, 0.8311, 0.9612], ["O", 0.7425, 0.3689, 0.8191], ["O", 0.64, 0.5353, 0.7288], ["O", 0.8294, 0.8786, 0.7083], ["O", 0.3433, 0.6983, 0.9575], ["O", 0.1534, 0.825, 0.6375], ["Ti", 0.0355, 0.6832, 0.8819], ["O", 0.025, 0.6878, 0.69], ["Ca", 0.99, 0.4824, 0.7222], ["O", 0.0543, 0.847, 0.8666], ["O", 0.5802, 0.7062, 0.9103], ["O", 0.1447, 0.3918, 0.8479], ["O", 0.1797, 0.4066, 0.7865], ["Ti", 0.1472, 0.6855, 0.6604], ["O", 0.743, 0.1318, 0.8546], ["O", 0.9055, 0.3607, 0.7636], ["Ti", 0.1314, 0.3213, 0.6943], ["Ca", 0.3396, 0.4194, 0.82], ["O", 0.1315, 0.979, 0.7217], ["O", 0.9637, 0.3371, 0.6855], ["N", 0.233, 0.7006, 0.8016], ["O", 0.6764, 0.2395, 0.9115], ["O", 0.9999, 0.9744, 0.9582], ["Ca", 0.331, 0.0544, 0.7558], ["N", 0.2526, 0.8092, 0.7412], ["Ti", 0.9943, 0.3497, 0.648], ["Ti", 0.5555, 0.8409, 0.9345], ["N", 0.3947, 0.6685, 0.7471], ["O", 0.6942, 0.7452, 0.7831], ["O", 0.5144, 0.0033, 0.6391], ["O", 0.3249, 0.6954, 0.6376], ["Ti", 0.8745, 0.1, 0.8383], ["O", 0.9455, 0.0852, 0.7558], ["O", 0.5079, 0.5114, 0.6366], ["Ca", 0.9355, 0.1097, 0.929], ["N", 0.9664, 0.6943, 0.7518], ["O", 0.4193, 0.9162, 0.8417], ["N", 0.3344, 0.1929, 0.6424], ["Ti", 0.9022, 0.8831, 0.8643], ["N", 0.0443, 0.1322, 0.6904], ["Ti", 0.7755, 0.5331, 0.8347], ["Ti", 0.3613, 0.7942, 0.7711], ["O", 0.2908, 0.2497, 0.854], ["Ti", 0.3392, 0.737, 0.7108], ["Ca", 0.178, 0.5077, 0.9303], ["Ca", 0.5268, 0.1859, 0.6663], ["O", 0.8235, 0.1702, 0.9621], ["O", 0.0156, 0.1034, 0.8602], ["Ca", 0.8522, 0.322, 0.8828], ["O", 0.6634, 0.8245, 0.9626], ["O", 0.1771, 0.6692, 0.8604], ["O", 0.4769, 0.9784, 0.7787], ["Ca", 0.2507, 0.9996, 0.8407], ["Ti", 0.3293, 0.7317, 0.8381], ["N", 0.3291, 0.4379, 0.8998], ["Ti", 0.4929, 0.5845, 0.8817], ["Ti", 0.3693, 0.363, 0.6572], ["O", 0.683, 0.0039, 0.9188], ["O", 0.3833, 0.3778, 0.7556], ["Ti", 0.6631, 0.1515, 0.9454], ["O", 0.5187, 0.797, 0.6933], ["N", 0.115, 0.3594, 0.7335], ["Ti", 0.3122, 0.851, 0.9352], ["Ca", 0.5411, 0.0286, 0.8834], ["O", 0.959, 0.9443, 0.6371], ["Ti", 0.9857, 0.0224, 0.7218], ["Ca", 0.6036, 0.1334, 0.8176], ["Ti", 0.0821, 0.7522, 0.7878], ["O", 0.63, 0.8333, 0.6387], ["O", 0.6865, 0.3569, 0.6384], ["Ca", 0.141, 0.9971, 0.6644], ["O", 0.8887, 0.6322, 0.9108], ["N", 0.0212, 0.5293, 0.6384], ["Ca", 0.013, 0.468, 0.8189], ["O", 0.8499, 0.1764, 0.6363], ["O", 0.7596, 0.6985, 0.8547], ["Ti", 0.1539, 0.2944, 0.8768], ["N", 0.4914, 0.9784, 0.9566], ["O", 0.1926, 0.3411, 0.9585], ["N", 0.1513, 0.9382, 0.794], ["O", 0.2022, 0.5853, 0.6939], ["Ti", 0.9957, 0.6509, 0.9453], ["O", 0.609, 0.5255, 0.8154], ["O", 0.3251, 0.3836, 0.6976], ["Ti", 0.442, 0.2861, 0.8767], ["Ca", 0.827, 0.9912, 0.6641], ["Ti", 0.65, 0.7125, 0.8228], ["Ca", 0.711, 0.5427, 0.6599], ["Ti", 0.4811, 0.3752, 0.7197], ["O", 0.3031, 0.1614, 0.962], ["Ti", 0.9985, 0.2726, 0.7685], ["O", 0.4116, 0.8224, 0.9075], ["O", 0.8291, 0.6352, 0.9635], ["O", 0.6463, 0.2888, 0.9647], ["Ti", 0.2827, 0.4655, 0.7529], ["Ti", 0.0858, 0.792, 0.7242], ["O", 0.0284, 0.3067, 0.9011], ["Ca", 0.6643, 0.4331, 0.9309], ["O", 0.5753, 0.4719, 0.8751], ["O", 0.4435, 0.2727, 0.9152], ["N", 0.9973, 0.5035, 0.9588], ["O", 0.4841, 0.1721, 0.8571], ["Ca", 0.6301, 0.7377, 0.7333], ["O", 0.4876, 0.4626, 0.9577], ["O", 0.1366, 0.686, 0.9152], ["N", 0.4674, 0.6568, 0.8428], ["Ca", 0.7375, 0.5492, 0.7726], ["O", 0.2776, 0.9744, 0.9154], ["O", 0.3266, 0.8498, 0.6811], ["Ti", 0.4759, 0.8357, 0.656]]}, "structure_after_r2scan": {"lattice_angstrom": [[9.567, 5.524, 0.0], [-9.567, 5.524, 0.0], [0.0, 0.0, 46.849]], "sites_fractional": [["Ga", 0.003, 0.5108, 0.5988], ["Ga", 0.1684, 0.8361, 0.5988], ["Ga", 0.9975, 0.9991, 0.6], ["Ga", 0.1688, 0.3367, 0.6038], ["Ga", 0.3314, 0.668, 0.5981], ["Ga", 0.338, 0.1751, 0.6018], ["Ga", 0.5013, 0.5033, 0.5966], ["Ga", 0.6639, 0.8374, 0.5991], ["Ga", 0.5011, 0.0036, 0.599], ["Ga", 0.6698, 0.3349, 0.6002], ["Ga", 0.8358, 0.6735, 0.59], ["Ga", 0.831, 0.1659, 0.5979], ["N", 0.1686, 0.6718, 0.5842], ["N", 0.3344, 0.0056, 0.5864], ["N", 0.1665, 0.1698, 0.5873], ["N", 0.3307, 0.5008, 0.5856], ["N", 0.4978, 0.8354, 0.5847], ["N", 0.5045, 0.3369, 0.585], ["N", 0.6679, 0.6735, 0.5845], ["N", 0.832, 0.9997, 0.585], ["N", 0.6663, 0.1681, 0.5849], ["N", 0.8339, 0.5042, 0.5846], ["N", 0.0048, 0.8377, 0.5838], ["N", 0.0019, 0.3388, 0.5867], ["Ga", 0.1671, 0.6675, 0.5432], ["Ga", 0.334, 0.0016, 0.5443], ["Ga", 0.1673, 0.1682, 0.5451], ["Ga", 0.3311, 0.4991, 0.5439], ["Ga", 0.4994, 0.8338, 0.5435], ["Ga", 0.5002, 0.3324, 0.5438], ["Ga", 0.6649, 0.6678, 0.5423], ["Ga", 0.8334, 1.0, 0.5436], ["Ga", 0.6664, 0.1665, 0.5436], ["Ga", 0.8332, 0.498, 0.5427], ["Ga", 0.0033, 0.8365, 0.5423], ["Ga", 0.0015, 0.334, 0.5446], ["N", 0.0, 0.5, 0.5298], ["N", 0.1667, 0.8333, 0.5298], ["N", 0.0, 0.0, 0.5298], ["N", 0.1667, 0.3333, 0.5298], ["N", 0.3333, 0.6667, 0.5298], ["N", 0.3333, 0.1667, 0.5298], ["N", 0.5, 0.5, 0.5298], ["N", 0.6667, 0.8333, 0.5298], ["N", 0.5, 0.0, 0.5298], ["N", 0.6667, 0.3333, 0.5298], ["N", 0.8333, 0.6667, 0.5298], ["N", 0.8333, 0.1667, 0.5298], ["Ga", 0.0, 0.5, 0.488], ["Ga", 0.1667, 0.8333, 0.488], ["Ga", 0.0, 0.0, 0.488], ["Ga", 0.1667, 0.3333, 0.488], ["Ga", 0.3333, 0.6667, 0.488], ["Ga", 0.3333, 0.1667, 0.488], ["Ga", 0.5, 0.5, 0.488], ["Ga", 0.6667, 0.8333, 0.488], ["Ga", 0.5, 0.0, 0.488], ["Ga", 0.6667, 0.3333, 0.488], ["Ga", 0.8333, 0.6667, 0.488], ["Ga", 0.8333, 0.1667, 0.488], ["N", 0.1667, 0.6667, 0.4744], ["N", 0.3333, 1.0, 0.4744], ["N", 0.1667, 0.1667, 0.4744], ["N", 0.3333, 0.5, 0.4744], ["N", 0.5, 0.8333, 0.4744], ["N", 0.5, 0.3333, 0.4744], ["N", 0.6667, 0.6667, 0.4744], ["N", 0.8333, 1.0, 0.4744], ["N", 0.6667, 0.1667, 0.4744], ["N", 0.8333, 0.5, 0.4744], ["N", 0.0, 0.8333, 0.4744], ["N", 1.0, 0.3333, 0.4744], ["Ga", 0.1667, 0.6667, 0.4326], ["Ga", 0.3333, 1.0, 0.4326], ["Ga", 0.1667, 0.1667, 0.4326], ["Ga", 0.3333, 0.5, 0.4326], ["Ga", 0.5, 0.8333, 0.4326], ["Ga", 0.5, 0.3333, 0.4326], ["Ga", 0.6667, 0.6667, 0.4326], ["Ga", 0.8333, 1.0, 0.4326], ["Ga", 0.6667, 0.1667, 0.4326], ["Ga", 0.8333, 0.5, 0.4326], ["Ga", 0.0, 0.8333, 0.4326], ["Ga", 1.0, 0.3333, 0.4326], ["N", 0.0, 0.5, 0.4189], ["N", 0.1667, 0.8333, 0.4189], ["N", 0.0, 0.0, 0.4189], ["N", 0.1667, 0.3333, 0.4189], ["N", 0.3333, 0.6667, 0.4189], ["N", 0.3333, 0.1667, 0.4189], ["N", 0.5, 0.5, 0.4189], ["N", 0.6667, 0.8333, 0.4189], ["N", 0.5, 0.0, 0.4189], ["N", 0.6667, 0.3333, 0.4189], ["N", 0.8333, 0.6667, 0.4189], ["N", 0.8333, 0.1667, 0.4189], ["Ga", 0.0, 0.5, 0.3771], ["Ga", 0.1667, 0.8333, 0.3771], ["Ga", 0.0, 0.0, 0.3771], ["Ga", 0.1667, 0.3333, 0.3771], ["Ga", 0.3333, 0.6667, 0.3771], ["Ga", 0.3333, 0.1667, 0.3771], ["Ga", 0.5, 0.5, 0.3771], ["Ga", 0.6667, 0.8333, 0.3771], ["Ga", 0.5, 0.0, 0.3771], ["Ga", 0.6667, 0.3333, 0.3771], ["Ga", 0.8333, 0.6667, 0.3771], ["Ga", 0.8333, 0.1667, 0.3771], ["N", 0.1667, 0.6667, 0.3635], ["N", 0.3333, 1.0, 0.3635], ["N", 0.1667, 0.1667, 0.3635], ["N", 0.3333, 0.5, 0.3635], ["N", 0.5, 0.8333, 0.3635], ["N", 0.5, 0.3333, 0.3635], ["N", 0.6667, 0.6667, 0.3635], ["N", 0.8333, 1.0, 0.3635], ["N", 0.6667, 0.1667, 0.3635], ["N", 0.8333, 0.5, 0.3635], ["N", 0.0, 0.8333, 0.3635], ["N", 1.0, 0.3333, 0.3635], ["H", 0.3333, 1.0, 0.3417], ["H", 0.1667, 0.1667, 0.3417], ["H", 0.3333, 0.5, 0.3417], ["H", 0.5, 0.8333, 0.3417], ["H", 0.6667, 0.6667, 0.3417], ["H", 0.6667, 0.1667, 0.3417], ["H", 0.8333, 0.5, 0.3417], ["H", 0.0, 0.8333, 0.3417], ["H", 1.0, 0.3333, 0.3417], ["Ga", 0.9972, 0.4947, 0.9988], ["Ga", 0.1651, 0.8302, 0.0021], ["Ga", 0.999, 0.9945, 0.9988], ["Ga", 0.1688, 0.3327, 0.9986], ["Ga", 0.3352, 0.6702, 0.9974], ["Ga", 0.3316, 0.1648, 0.0015], ["Ga", 0.4989, 0.4955, 0.998], ["Ga", 0.6656, 0.8302, 0.0021], ["Ga", 0.4981, 0.9948, 0.9983], ["Ga", 0.6649, 0.3263, 0.0022], ["Ga", 0.8304, 0.6577, 0.002], ["Ga", 0.8337, 0.1656, 0.0012], ["N", 0.1672, 0.6636, 0.0135], ["N", 0.3336, 0.9984, 0.0135], ["N", 0.1629, 0.1636, 0.0134], ["N", 0.3353, 0.5019, 0.0119], ["N", 0.4989, 0.8315, 0.0139], ["N", 0.4981, 0.331, 0.0139], ["N", 0.6636, 0.6603, 0.0136], ["N", 0.8356, 0.9978, 0.0134], ["N", 0.6636, 0.1584, 0.0147], ["N", 0.8316, 0.4925, 0.015], ["N", 0.9972, 0.8296, 0.0142], ["N", 0.003, 0.3318, 0.0133], ["Ga", 0.1671, 0.6656, 0.055], ["Ga", 0.3343, 0.0, 0.0553], ["Ga", 0.1654, 0.1665, 0.0551], ["Ga", 0.3339, 0.501, 0.0542], ["Ga", 0.4989, 0.8331, 0.0552], ["Ga", 0.4999, 0.3338, 0.0554], ["Ga", 0.6656, 0.665, 0.0553], ["Ga", 0.8343, 0.0001, 0.0553], ["Ga", 0.6658, 0.1648, 0.0557], ["Ga", 0.8338, 0.4989, 0.0559], ["Ga", 0.9996, 0.8335, 0.0556], ["Ga", 0.001, 0.3338, 0.055], ["N", 0.0, 0.5, 0.0691], ["N", 0.1667, 0.8333, 0.0691], ["N", 0.0, 0.0, 0.0691], ["N", 0.1667, 0.3333, 0.0691], ["N", 0.3333, 0.6667, 0.0691], ["N", 0.3333, 0.1667, 0.0691], ["N", 0.5, 0.5, 0.0691], ["N", 0.6667, 0.8333, 0.0691], ["N", 0.5, 0.0, 0.0691], ["N", 0.6667, 0.3333, 0.0691], ["N", 0.8333, 0.6667, 0.0691], ["N", 0.8333, 0.1667, 0.0691], ["Ga", 0.0, 0.5, 0.1109], ["Ga", 0.1667, 0.8333, 0.1109], ["Ga", 0.0, 0.0, 0.1109], ["Ga", 0.1667, 0.3333, 0.1109], ["Ga", 0.3333, 0.6667, 0.1109], ["Ga", 0.3333, 0.1667, 0.1109], ["Ga", 0.5, 0.5, 0.1109], ["Ga", 0.6667, 0.8333, 0.1109], ["Ga", 0.5, 0.0, 0.1109], ["Ga", 0.6667, 0.3333, 0.1109], ["Ga", 0.8333, 0.6667, 0.1109], ["Ga", 0.8333, 0.1667, 0.1109], ["N", 0.1667, 0.6667, 0.1245], ["N", 0.3333, 1.0, 0.1245], ["N", 0.1667, 0.1667, 0.1245], ["N", 0.3333, 0.5, 0.1245], ["N", 0.5, 0.8333, 0.1245], ["N", 0.5, 0.3333, 0.1245], ["N", 0.6667, 0.6667, 0.1245], ["N", 0.8333, 1.0, 0.1245], ["N", 0.6667, 0.1667, 0.1245], ["N", 0.8333, 0.5, 0.1245], ["N", 0.0, 0.8333, 0.1245], ["N", 1.0, 0.3333, 0.1245], ["Ga", 0.1667, 0.6667, 0.1663], ["Ga", 0.3333, 1.0, 0.1663], ["Ga", 0.1667, 0.1667, 0.1663], ["Ga", 0.3333, 0.5, 0.1663], ["Ga", 0.5, 0.8333, 0.1663], ["Ga", 0.5, 0.3333, 0.1663], ["Ga", 0.6667, 0.6667, 0.1663], ["Ga", 0.8333, 1.0, 0.1663], ["Ga", 0.6667, 0.1667, 0.1663], ["Ga", 0.8333, 0.5, 0.1663], ["Ga", 0.0, 0.8333, 0.1663], ["Ga", 1.0, 0.3333, 0.1663], ["N", 0.0, 0.5, 0.18], ["N", 0.1667, 0.8333, 0.18], ["N", 0.0, 0.0, 0.18], ["N", 0.1667, 0.3333, 0.18], ["N", 0.3333, 0.6667, 0.18], ["N", 0.3333, 0.1667, 0.18], ["N", 0.5, 0.5, 0.18], ["N", 0.6667, 0.8333, 0.18], ["N", 0.5, 0.0, 0.18], ["N", 0.6667, 0.3333, 0.18], ["N", 0.8333, 0.6667, 0.18], ["N", 0.8333, 0.1667, 0.18], ["Ga", 0.0, 0.5, 0.2217], ["Ga", 0.1667, 0.8333, 0.2217], ["Ga", 0.0, 0.0, 0.2217], ["Ga", 0.1667, 0.3333, 0.2217], ["Ga", 0.3333, 0.6667, 0.2217], ["Ga", 0.3333, 0.1667, 0.2217], ["Ga", 0.5, 0.5, 0.2217], ["Ga", 0.6667, 0.8333, 0.2217], ["Ga", 0.5, 0.0, 0.2217], ["Ga", 0.6667, 0.3333, 0.2217], ["Ga", 0.8333, 0.6667, 0.2217], ["Ga", 0.8333, 0.1667, 0.2217], ["N", 0.1667, 0.6667, 0.2354], ["N", 0.3333, 1.0, 0.2354], ["N", 0.1667, 0.1667, 0.2354], ["N", 0.3333, 0.5, 0.2354], ["N", 0.5, 0.8333, 0.2354], ["N", 0.5, 0.3333, 0.2354], ["N", 0.6667, 0.6667, 0.2354], ["N", 0.8333, 1.0, 0.2354], ["N", 0.6667, 0.1667, 0.2354], ["N", 0.8333, 0.5, 0.2354], ["N", 0.0, 0.8333, 0.2354], ["N", 1.0, 0.3333, 0.2354], ["H", 0.3333, 1.0, 0.2572], ["H", 0.1667, 0.1667, 0.2572], ["H", 0.3333, 0.5, 0.2572], ["H", 0.5, 0.8333, 0.2572], ["H", 0.6667, 0.6667, 0.2572], ["H", 0.6667, 0.1667, 0.2572], ["H", 0.8333, 0.5, 0.2572], ["H", 0.0, 0.8333, 0.2572], ["H", 1.0, 0.3333, 0.2572], ["Ca", 0.7986, 0.7771, 0.9339], ["Ca", 0.9456, 0.9175, 0.7875], ["O", 0.5703, 0.4037, 0.6776], ["O", 0.5022, 0.2161, 0.7193], ["O", 0.8803, 0.9238, 0.8987], ["N", 0.1632, 0.3552, 0.6454], ["N", 0.82, 0.917, 0.8294], ["O", 0.9532, 0.2106, 0.8048], ["O", 0.1664, 0.1638, 0.9154], ["N", 0.9439, 0.6391, 0.8068], ["Ti", 0.1748, 0.0374, 0.9381], ["Ti", 0.3371, 0.3402, 0.9363], ["O", 0.9466, 0.5521, 0.8632], ["O", 0.1547, 0.8318, 0.962], ["O", 0.7791, 0.3674, 0.8277], ["O", 0.6601, 0.5395, 0.7278], ["O", 0.8457, 0.8855, 0.7076], ["O", 0.3486, 0.7026, 0.9577], ["O", 0.1547, 0.8227, 0.6382], ["Ti", 0.0591, 0.7072, 0.8834], ["O", 0.0178, 0.6651, 0.6907], ["Ca", 0.019, 0.4853, 0.7233], ["O", 0.0726, 0.8684, 0.8666], ["O", 0.5868, 0.7113, 0.9104], ["O", 0.1691, 0.413, 0.8474], ["O", 0.2066, 0.4014, 0.7849], ["Ti", 0.1533, 0.6829, 0.6603], ["O", 0.7585, 0.1291, 0.8536], ["O", 0.9383, 0.3707, 0.7643], ["Ti", 0.1498, 0.3246, 0.6913], ["Ca", 0.356, 0.4216, 0.8211], ["O", 0.1567, 0.9835, 0.7165], ["O", 0.9713, 0.3381, 0.6864], ["N", 0.2566, 0.7037, 0.8012], ["O", 0.6853, 0.2432, 0.9099], ["O", 0.0005, 0.9789, 0.9582], ["Ca", 0.351, 0.0582, 0.7529], ["N", 0.247, 0.7915, 0.7424], ["Ti", 0.9876, 0.3453, 0.6487], ["Ti", 0.5554, 0.84, 0.9353], ["N", 0.4098, 0.6681, 0.7455], ["O", 0.7091, 0.7461, 0.783], ["O", 0.5097, 0.002, 0.639], ["O", 0.3262, 0.6962, 0.6377], ["Ti", 0.8912, 0.1029, 0.8369], ["O", 0.9744, 0.0855, 0.7551], ["O", 0.5078, 0.5265, 0.635], ["Ca", 0.9393, 0.1203, 0.9277], ["N", 0.9775, 0.7405, 0.7515], ["O", 0.4673, 0.9205, 0.8369], ["N", 0.3546, 0.2021, 0.642], ["Ti", 0.9197, 0.8949, 0.8647], ["N", 0.0578, 0.1362, 0.6892], ["Ti", 0.81, 0.5451, 0.8339], ["Ti", 0.3786, 0.7945, 0.7705], ["O", 0.3087, 0.266, 0.8561], ["Ti", 0.349, 0.7376, 0.7104], ["Ca", 0.1763, 0.5067, 0.9311], ["Ca", 0.5386, 0.1839, 0.6675], ["O", 0.8255, 0.1716, 0.9621], ["O", 0.0281, 0.1142, 0.8605], ["Ca", 0.8545, 0.3331, 0.8779], ["O", 0.6626, 0.8228, 0.9632], ["O", 0.2225, 0.7386, 0.8604], ["O", 0.4897, 0.9827, 0.7749], ["Ca", 0.2717, 0.9703, 0.8411], ["Ti", 0.3545, 0.7379, 0.8377], ["N", 0.3313, 0.4472, 0.9018], ["Ti", 0.4986, 0.5821, 0.8832], ["Ti", 0.411, 0.3774, 0.6575], ["O", 0.6873, 0.0043, 0.9197], ["O", 0.4047, 0.3695, 0.752], ["Ti", 0.6679, 0.1545, 0.9443], ["O", 0.5301, 0.8103, 0.6927], ["N", 0.1405, 0.3626, 0.7318], ["Ti", 0.3166, 0.857, 0.9353], ["Ca", 0.5638, 0.0253, 0.8819], ["O", 0.9711, 0.9493, 0.6371], ["Ti", 0.0077, 0.0241, 0.7204], ["Ca", 0.622, 0.139, 0.8175], ["Ti", 0.108, 0.7624, 0.7848], ["O", 0.6346, 0.8406, 0.638], ["O", 0.7046, 0.3423, 0.638], ["Ca", 0.1595, 0.0088, 0.6634], ["O", 0.9063, 0.6578, 0.9105], ["N", 0.013, 0.5296, 0.6393], ["Ca", 0.0292, 0.4658, 0.8149], ["O", 0.8476, 0.169, 0.637], ["O", 0.7887, 0.7033, 0.8531], ["Ti", 0.1647, 0.3083, 0.8769], ["N", 0.4946, 0.9839, 0.9567], ["O", 0.1927, 0.3417, 0.959], ["N", 0.1775, 0.9425, 0.7938], ["O", 0.2173, 0.5863, 0.6925], ["Ti", 0.0009, 0.6565, 0.9456], ["O", 0.6409, 0.5265, 0.8152], ["O", 0.3461, 0.3822, 0.6954], ["Ti", 0.4549, 0.2832, 0.8769], ["Ca", 0.8341, 0.9881, 0.6643], ["Ti", 0.6717, 0.7139, 0.8236], ["Ca", 0.8055, 0.5316, 0.6636], ["Ti", 0.5058, 0.3795, 0.7172], ["O", 0.3037, 0.1615, 0.9621], ["Ti", 0.0259, 0.2733, 0.7673], ["O", 0.4188, 0.8318, 0.9078], ["O", 0.8323, 0.6393, 0.9631], ["O", 0.651, 0.2916, 0.9639], ["Ti", 0.3071, 0.4632, 0.7513], ["Ti", 0.0947, 0.7936, 0.7225], ["O", 0.031, 0.3165, 0.8991], ["Ca", 0.6677, 0.4364, 0.9302], ["O", 0.5858, 0.4744, 0.8783], ["O", 0.4427, 0.2703, 0.9154], ["N", 0.9979, 0.5062, 0.959], ["O", 0.4902, 0.1624, 0.857], ["Ca", 0.6502, 0.7449, 0.733], ["O", 0.4899, 0.463, 0.9581], ["O", 0.1455, 0.6861, 0.9163], ["N", 0.4876, 0.6542, 0.8434], ["Ca", 0.7581, 0.569, 0.7716], ["O", 0.2652, 0.9677, 0.9152], ["O", 0.323, 0.849, 0.6827], ["Ti", 0.4824, 0.8383, 0.6555]]}, "definitions": "The barrier for holes is the channel's valence edge less the insulator's, and that for electrons is the insulator's conduction edge less the channel's. By our own rule, the glass's valence edge passes over one filled level for every 20 anions, which in oxides usually puts it 0.2 to 0.7 eV under the highest, and with nitrogen can put it further. Its conduction edge passes over up to as many empty levels that are spread over fewer than ten atoms.", "run_times": ["r²SCAN and HSE06 on the channel's crystal (4 atoms): 11 s on 16 vCPUs (Intel Xeon).", "melt, quench and vibrations of the glass with PET-MAD, 6 runs (110 atoms): 2,108 to 2,234 s each on 4 vCPUs (AMD EPYC).", "r²SCAN relaxation of the glass in the DFT code, 6 runs (110 atoms): 172 to 1,082 s each on 16 vCPUs (AMD EPYC, Intel Xeon).", "levels of the glass in the DFT code, once with HSE06 and twice with dielectric-dependent PBE0, 6 runs (110 atoms): 370 to 773 s each on 16 vCPUs (AMD EPYC, Intel Xeon).", "melt and quench of the insulator on the channel with PET-MAD, 10 runs (291 atoms): 683 to 1,849 s each on 16 vCPUs (AMD EPYC, Intel Xeon).", "r²SCAN relaxation of the stack in the DFT code, 10 runs (381 atoms): 472 to 1,217 s each on 16 vCPUs (AMD EPYC, Intel Xeon)."]}